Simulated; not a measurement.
{"formula": "MnGa", "space_group": "I4/mmm", "property": "altermagnetism and spin splitting", "method": {"name": "r²SCAN", "program": "dft", "known_error": "Its classing of a given order agreed with a second analysis for all 137 antiferromagnets in our tests, so it is as sure as the calculated order and structure."}, "notes": ["These values belong to the calculated collinear order, which may well not be the real one, and another order would have others.", "In the calculated order, spins are opposed in all of the Mn–Mn pairs at 2.67 Å and in none at 2.84 Å. The real crystal's pattern can be another.", "The remaining notes are on the crystal's structure and ground state.", "r²SCAN can give a metal moments that are too large, or that the real one lacks, and can choose the wrong order.", "r²SCAN's large moments on Mn made several metals' volumes over 5% too large in our tests."], "caution": "The crystal's structure or ground state is in some doubt; see the notes after the results.", "structure": {"cell": {"a": 2.841, "c": 15.675}, "sites": [["Mn", "4e", 0, 0, 0.1938], ["Ga", "4e", 0, 0, 0.4206]], "relaxed_in": "r²SCAN", "starting_structure": "a calculated one from the Alexandria database"}, "values": {"is_altermagnet": false, "largest_spin_moment_within_a_sphere_μB": 3.66}, "ground_state": {"method": "r²SCAN", "program": "dft", "energy_above_hull_meV_per_atom": 119, "magnetic_order": "antiferromagnetic"}, "notes_on_the_results": {"notes": ["It isn't an altermagnet, since an inversion takes one spin's atoms to the other's, which makes the two spins' bands the same at every k-point. None of the orders that were searched is one.", "The remaining notes are on the crystal's structure and ground state.", "The crystal lies 119 meV per atom above another structure of this formula, one from the Materials Project in space group P4/mmm."]}}